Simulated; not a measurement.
{"formula": "BaAl2O4", "space_group": "Ama2", "property": "phonon spectrum", "method": {"name": "harmonic phonons by finite displacements in r²SCAN", "program": "The DFT code for the forces and phonopy 4.13 for the interpolation, with our own scripts for the force constants and sums", "known_error": "In our tests of r²SCAN on insulators without moments, the highest optical frequency at Γ, without any longitudinal shift, was typically 1.3% from the measured one (91 crystals) and the entropy at 298 K 1.2% (62), with nine in ten within about 6 and 4%, but one soft polar mode was 30% too low."}, "notes": ["The force constants are from frozen waves at 6 distinct wavevectors, on a superlattice that is at least 10 Å across.", "The LO–TO splitting is from Born charges and ε∞ found by perturbation theory with r²SCAN.", "The optical frequencies at Γ are without the shift of the longitudinal modes.", "The sums over the modes are given whether or not the crystal survives to each temperature, and leave out anharmonicity and thermal expansion.", "An instability between the calculated wavevectors could be missed, as could a weak one to a uniform strain.", "The Debye temperature is that of a Debye spectrum with the same mean frequency, and can lie far from the usual one, which rests on the sound waves.", "Wavevectors q are in the reciprocal axes of the conventional cell. After ≡ comes the shortest equivalent one.", "The remaining notes are on the crystal's structure and ground state.", "The gap in r²SCAN is typically 20 to 30% too narrow, by our tests."], "caution": "Some of these results are doubtful; see the notes after them.", "structure": {"cell": {"a": 8.808, "b": 9.124, "c": 5.172}, "sites": [["Ba", "4b", 0.25, 0.003, 0], ["Al", "8c", 0.0546, 0.3303, 0.0111], ["O", "4a", 0, 0, 0.6385], ["O", "4b", 0.25, 0.3181, 0.066], ["O", "8c", 0.0252, 0.3191, 0.6759]], "relaxed_in": "r²SCAN", "starting_structure": "a calculated one from the Open Quantum Materials Database"}, "values": {"has_imaginary_modes": false, "highest_frequency_cm-1": 958, "optical_frequencies_at_gamma_cm-1": [35, 72, 83, 93, 98, 117, 121, 133, 137, 142, 234, 256, 269, 288, 304, 326, 350, 372, 395, 400, 412, 423, 431, 438, 453, 568, 575, 631, 634, 643, 652, 800, 822, 824, 837, 852, 871, 900, 946], "highest_longitudinal_frequency_at_gamma_cm-1": 958, "frequencies_at_zone_boundary_cm-1": {"q = (1/2, 1/2, 1/2)": [20, 56, 82, 84, 86, 95, 103, 109, 123, 129, 160, 179, 223, 238, 254, 256, 283, 298, 306, 333, 341, 364, 375, 381, 412, 417, 463, 469, 567, 569, 636, 642, 686, 688, 824, 828, 837, 845, 880, 884, 929, 929], "q = (0, 0, 1) ≡ (0, 1, 0)": [39, 68, 75, 78, 84, 99, 118, 145, 150, 151, 190, 210, 224, 231, 245, 250, 251, 268, 294, 328, 341, 363, 381, 384, 419, 423, 470, 519, 541, 592, 595, 630, 664, 697, 820, 822, 824, 853, 876, 906, 915, 942], "q = (1/2, 0, 0)": [43, 43, 54, 54, 97, 97, 109, 109, 126, 126, 142, 142, 195, 195, 214, 214, 320, 320, 344, 344, 386, 386, 416, 416, 429, 429, 464, 464, 569, 569, 632, 632, 650, 650, 823, 823, 831, 831, 865, 865, 952, 952], "q = (0, 1/2, 1/2)": [45, 67, 71, 86, 91, 95, 104, 121, 130, 137, 162, 185, 193, 244, 255, 261, 269, 273, 312, 335, 362, 377, 378, 384, 395, 407, 453, 506, 518, 603, 617, 653, 670, 706, 822, 829, 835, 851, 869, 898, 921, 930], "q = (1/2, 0, 1) ≡ (1/2, 1, 0)": [70, 70, 75, 75, 99, 99, 104, 104, 137, 137, 190, 190, 233, 233, 246, 246, 288, 288, 303, 303, 355, 355, 363, 363, 439, 439, 485, 485, 567, 567, 617, 617, 679, 679, 821, 821, 837, 837, 885, 885, 935, 935]}, "dispersion_cm-1": {"(ζ, 0, 0)": {"ζ = 0": [0, 0, 0, 35, 79, 83, 93, 98, 121, 133, 137, 142, 169, 234, 256, 269, 288, 304, 326, 350, 372, 400, 412, 415, 431, 438, 453, 466, 568, 575, 631, 634, 648, 652, 822, 823, 824, 837, 860, 871, 946, 958], "ζ = 1/4*": [25, 29, 60, 61, 65, 78, 97, 115, 123, 131, 137, 141, 182, 205, 235, 252, 298, 314, 342, 355, 363, 405, 406, 418, 427, 436, 457, 467, 568, 573, 631, 633, 649, 651, 823, 823, 826, 835, 862, 869, 948, 956], "ζ = 1/2": [43, 43, 54, 54, 97, 97, 109, 109, 126, 126, 142, 142, 195, 195, 214, 214, 320, 320, 344, 344, 386, 386, 416, 416, 429, 429, 464, 464, 569, 569, 632, 632, 650, 650, 823, 823, 831, 831, 865, 865, 952, 952]}, "(0, ζ, 0)": {"ζ = 0": [0, 0, 0, 35, 72, 83, 93, 98, 117, 121, 133, 142, 183, 234, 256, 269, 288, 304, 326, 350, 381, 395, 400, 412, 423, 431, 453, 472, 570, 575, 631, 634, 643, 679, 800, 822, 824, 852, 856, 900, 938, 946], "ζ = 1/2*": [38, 59, 68, 80, 92, 97, 101, 123, 129, 142, 161, 161, 178, 229, 249, 254, 259, 310, 328, 355, 358, 359, 374, 394, 425, 438, 465, 489, 550, 584, 615, 644, 655, 687, 812, 822, 823, 852, 860, 906, 925, 946], "ζ = 1": [39, 68, 75, 78, 84, 99, 118, 145, 150, 151, 190, 210, 224, 231, 245, 250, 251, 268, 294, 328, 341, 363, 381, 384, 419, 423, 470, 519, 541, 592, 595, 630, 664, 697, 820, 822, 824, 853, 876, 906, 915, 942]}, "(0, 0, ζ)": {"ζ = 0": [0, 0, 0, 35, 72, 83, 94, 112, 117, 121, 133, 137, 171, 234, 256, 272, 288, 304, 326, 353, 372, 395, 400, 415, 423, 438, 453, 457, 568, 577, 631, 643, 652, 671, 800, 822, 837, 852, 871, 900, 909, 946], "ζ = 1/2": [19, 69, 81, 88, 93, 96, 96, 129, 133, 157, 165, 169, 192, 201, 233, 264, 289, 293, 317, 332, 367, 380, 381, 381, 387, 409, 468, 502, 513, 598, 604, 650, 678, 719, 821, 830, 834, 851, 877, 886, 920, 931], "ζ = 1": [39, 68, 75, 78, 84, 99, 118, 145, 150, 151, 190, 210, 224, 231, 245, 250, 251, 268, 294, 328, 341, 363, 381, 384, 419, 423, 470, 519, 541, 592, 595, 630, 664, 697, 820, 822, 824, 853, 876, 906, 915, 942]}}, "density_of_states": {"bin_width_cm-1": 50, "percent_of_modes": [2, 12, 9, 6, 6, 5, 7, 9, 5, 4, 2, 3, 5, 4, 1, 0, 9, 5, 5, 0]}, "mean_frequency_cm-1": 414, "mean_frequency_by_element_cm-1": {"Ba": 94, "Al": 494, "O": 454}, "debye_temperature_of_the_mean_frequency_K": 795, "widest_gap_cm-1": 71, "branch_groups": [{"branches": 34, "range_cm-1": [0, 729], "kinetic_energy_percent": {"O": 53, "Al": 30, "Ba": 18}}, {"branches": 8, "range_cm-1": [800, 958], "kinetic_energy_percent": {"O": 76, "Al": 24}}], "zero_point_energy_meV_per_atom": 77.0, "vibrational_free_energy_meV_per_atom": {"50 K": 77, "100 K": 75, "200 K": 64, "298 K": 47, "600 K": -39, "1000 K": -207}, "vibrational_entropy_J_per_K_mol_atoms": {"50 K": 2.2, "100 K": 6.2, "200 K": 13.6, "298 K": 19.9, "600 K": 34.1, "1000 K": 46.0}, "isochoric_heat_capacity_J_per_K_mol_atoms": {"50 K": 3.9, "100 K": 8.0, "200 K": 13.9, "298 K": 17.6, "600 K": 22.4, "1000 K": 23.9}, "isochoric_specific_heat_at_298_K_J_per_g_K": 0.483, "mean_on_site_force_constant_N_per_m": {"Ba": 89, "Al": 479, "O": 269}, "rms_displacement_along_one_axis_at_298_K_Å": null, "rms_displacement_along_one_axis_at_0_K_Å": null, "rms_displacement_by_axis_at_298_K_Å": null}, "measured": ["Measured on BaAl2O4 (P63): Debye temperature 428 K (polycrystal, calorimetric, relaxation calorimetry).", "Measured on BaAl2O4 (hexagonal, P63): standard entropy 148.5 J/(mol K) (298 K).", "Measured on BaAl2O4 (P63): standard entropy 148.6 J/(mol K), or 21.23 J/(K·mol of atoms) (298 K).", "Measured on BaAl2O4 (P63): standard entropy 148.6 J/(mol K) (298 K)."], "ground_state": {"method": "r²SCAN", "program": "dft", "energy_above_hull_meV_per_atom": 0, "magnetic_order": "none"}, "notes_on_the_results": {"notes": ["No mode is imaginary at the wavevectors that were calculated. Between them the interpolation dips to 40i cm⁻¹ in a few modes, which is probably its own error. Calculated directly at q = (0, 0, 1/2), where it gave 40i, the lowest mode is 19 cm⁻¹.", "The zone's boundary is listed only where a wave doubles the cell. The softest mode there has 57% of its kinetic energy on O, 25% on Ba and 17% on Al. O moves furthest.", "The displacements are unsettled and may be far off, and the sums at 50 to 200 K are less sure than the rest, since they rest on the longest waves, which the interpolation makes too soft.", "The dispersion's lines are in the reciprocal axes of the conventional cell, and run from Γ up to the wave that doubles the primitive cell. A point with * is interpolated, which is least sure for the lowest branches, and can make a real mode imaginary. At ζ = 0 the longitudinal modes have their shift for that direction. Here the interpolation may well make the lowest modes too soft."]}, "run_times": {"this_property": ["r²SCAN single point, 26 runs (14 atoms): from 12 s to 28 s (both of those: 64 k-points) on 4 vCPUs (AMD EPYC), summing to 8.1 min.", "r²SCAN single point, 90 runs: from 6 s (28 atoms, 32 k-points) to 32 s (56 atoms, 3×3×3 k-mesh) on 16 vCPUs (AMD EPYC), summing to 20 min.", "r²SCAN DFPT permittivity and Born charges with their ground state (14 atoms, 48 k-points, further k-points of its own for the field's response): 10 s on 16 vCPUs (AMD EPYC).", "phonopy, phonon spectrum and thermal properties from given force constants (14 atoms): 9 s on 4 vCPUs (Intel Xeon).", "phonopy, phonon density of states from given force constants (14 atoms): 5 s on 4 vCPUs (Intel Xeon).", "phonopy, phonon dispersion from given force constants (14 atoms): 1 s on 4 vCPUs (Intel Xeon).", "Together these used 5.8 vCPU-hours."]}}